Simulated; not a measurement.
{"formula": "La3Au4Ge4", "space_group": "Immm", "property": "optical response and colour of a metal", "method": {"name": "r²SCAN", "program": "dft", "known_error": "In our tests on 21 metals, its reflectance near 633 nm missed the measured one by 4 percentage points in the median, but by 19 to 28 in copper, TiN and AuAl₂, and in an earlier test by 38 in VN."}, "notes": ["The spectrum is that of independent particles, without local fields or spin–orbit coupling. The free electrons' damping isn't calculated, but taken as 0.1 eV. The transitions between bands are smeared by 0.1 eV, and their lifetimes, which would smooth peaks and dips, are left out.", "A reflectance is a flat surface's at normal incidence, and the colour is that of its mirror reflection in daylight. They and ε are means over polarisations. The film is free-standing and has that mean ε, and the sunlight is AM1.5G. The sphere is far smaller than the wavelength, and a value for a range is a mean over photon energy.", "r²SCAN puts the filled d bands of Au too high, so any transitions from them begin too low, in a true metal by some tenths of an eV. r²SCAN misplaces the f levels of La, so the transitions from or to them are unreliable.", "The lowest plasmon is taken as the first energy at which ε₁ rises through zero with an ε₂ under 2, or under 5 if that zero is sharp. The strongest peak of energy loss can lie far higher. Over 8 eV ε₁ often grazes zero, so the plasmon can be many eV wide, and another zero could have counted. Its energy hasn't been tested against measurement."], "structure": {"cell": {"a": 4.365, "b": 4.431, "c": 25.782}, "sites": [["La", "2a", 0, 0, 0], ["La", "4j", 0.5, 0, 0.35], ["Au", "4i", 0, 0, 0.2512], ["Au", "4j", 0.5, 0, 0.0947], ["Ge", "4i", 0, 0, 0.4515], ["Ge", "4j", 0.5, 0, 0.1924]], "relaxed_in": "r²SCAN", "starting_structure": "a calculated one, made by putting other elements into a structure from the Materials Project or the Crystallography Open Database and relaxing it with the learned potential PET-OMat"}, "values": {"unscreened_plasma_energy_of_free_electrons_eV": 2.92, "least_unscreened_plasma_energy_over_polarisations_eV": 2.1, "polarisation_of_plasmon_and_onset": "along b", "lowest_plasmon_eV": 12.85, "interband_onset_eV": null, "reflectance_percent": {"450 nm": 45, "550 nm": 47, "633 nm": 49, "650 nm": 49}, "permittivity_at_633_nm": {"ε1": 3.6, "ε2": 17}, "interband_ε2": {"0.5 eV": 53, "0.75 eV": 35, "1 eV": 26, "1.25 eV": 25, "1.5 eV": 17, "2 eV": 17, "3 eV": 13, "5 eV": 8.9}, "colour_CIELAB": {"L*": 75, "a*": 1, "b*": 2, "C*": 2}, "sunlight_absorbed_by_an_opaque_piece_percent": 49, "daylight_through_a_10_nm_film_percent": 28, "width_of_hyperbolic_range_eV": 0.0, "absorption_of_a_small_sphere_in_water_um2_per_um3": {"400 to 700 nm": 15, "700 to 1350 nm": 6.0}, "mean_interband_ε2_from_800_to_2500_nm": 29}, "ground_state": {"method": "r²SCAN", "program": "dft", "energy_above_hull_meV_per_atom": 0, "magnetic_order": "none"}, "notes_on_the_results": {"notes": ["The free electrons' plasma energy is 2.92 eV (3.2 along a, 3.3 along b and 2.1 along c). The plasmon is given for light polarised along b, where the crystal conducts best. That polarisation's ε₁ first rises through zero at 0.76 eV, but with an ε₂ of 27 that is too damped to count as a plasmon. The lowest zero that is sharp, or has little loss, is the plasmon at 12.85 eV.", "For light polarised along b, the ε₂ of the transitions between bands is already over 1 at 0.3 eV, the lowest energy that is looked at, so no onset is given. A clear window, in which it stays under 1 just above the plasmon, is looked for only where the plasmon lies under 5 eV.", "At 633 nm, by axis, ε is 5.8 + 14i along a, 6.9 + 20i along b and −2.0 + 18i along c. Depending on the polarisation, it reflects 43% along a, 50% along b and 54% along c, a contrast of 11 points.", "The absorption of a small sphere of it in water has no strong, clear peak between 0.5 and 5 eV, but rises to 56 μm² per μm³ by 5 eV. The sphere's plasmon needs ε₁ near −3.5 and a small ε₂.", "From 0.76 eV to 3.46 eV, ε₁ is negative for one polarisation and positive for another, and that is the widest of several such stretches. But to count as hyperbolic it has to be larger in size than ε₂ in both, and no such range is 0.05 eV wide. Within that stretch it comes nearest at 1.00 eV, where ε is 13 + 14i along a, 1.8 + 26i along b and −10 + 42i along c."]}, "run_times": {"this_property": ["r²SCAN single point with independent-particle optics (11 atoms, 240 k-points, 191 bands, k·p interpolation between the k-points): 3.4 min on 4 vCPUs (AMD EPYC)."]}}